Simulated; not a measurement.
{"formula": "Ni3SnSe4", "space_group": "C2", "property": "band gap", "method": {"name": "HSE06, without phonons or spin–orbit coupling", "program": "dft", "known_error": "In our tests HSE06 left no gap in two magnets that are measured to have one of about 1 eV or more."}, "notes": ["The calculation keeps the crystal's symmetry, so it could miss a gap that needs orbitals or charges to order, or atoms to pair.", "The remaining notes are on the crystal's structure and ground state.", "Without a U, r²SCAN can turn an insulating sulfide or selenide with moments into a metal, as r²SCAN did GaV₄S₈ in our tests, though most such metals had no gap in HSE06 either."], "caution": "The crystal's structure or ground state is in some doubt; see the notes after the results.", "values": {"band_gap_eV": 0.0, "sizes_of_the_largest_moments_within_atomic_spheres_μB": {"Ni": 1.12}}, "structure": {"cell": {"a": 12.279, "b": 5.617, "c": 5.522, "beta": 116.38}, "sites": [["Ni", "2a", 0, 0, 0], ["Ni", "4c", 0.2395, 0.0082, 0.7415], ["Sn", "2b", 0, 0.4994, 0.5], ["Se", "4c", 0.1356, 0.7685, 0.9144], ["Se", "4c", 0.1369, 0.2365, 0.3507]], "relaxed_in": "r²SCAN", "starting_structure": "a calculated one from the Open Quantum Materials Database"}, "ground_state": {"method": "r²SCAN", "program": "dft", "energy_above_hull_meV_per_atom": 112, "band_gap_eV": 0.0, "band_gap_with_spin_orbit_eV": 0.0, "magnetic_order": "antiferromagnetic"}, "notes_on_the_results": {"notes": ["The remaining notes are on the crystal's structure and ground state.", "The crystal's relaxation began in space group I-42m with 8 atoms in the primitive cell, and didn't keep that symmetry.", "DFT often gives a metal weak moments that the real one lacks, so this one's may not be real."]}, "run_times": {"this_property": ["HSE06 single point with band energies, 2 runs (16 atoms, 60 k-points, bands at 11 k-points, spin-polarised): 3.0 to 3.2 min each on 32 vCPUs (AMD EPYC).", "PBEsol+U single point, 2 runs (16 atoms, 15 k-points, spin-polarised): 26 to 89 s each on 4 vCPUs (Intel Xeon).", "PBEsol+U search for the lowest filling of the orbitals (16 atoms, 15 k-points, spin-polarised, light settings): 15 min on 4 vCPUs (AMD EPYC).", "Together these used 4.4 vCPU-hours."]}}